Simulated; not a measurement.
{"formula": "Ba6Rh2Au", "space_group": "C2/m", "property": "orbital make-up of the electronic states", "method": {"name": "r²SCAN, with Löwdin's projections of the states", "program": "our DFT code", "known_error": "In our tests on 61 crystals, our DFT code and VASP agreed within 0.05 eV on a centre and 1 point on a share nine times in ten, but another choice of orbitals often changes a share by 10 to 60% of itself, and typically moves a centre by 0.1 eV, or by 0.3 for an early metal's d and 0.7 for a metal's p."}, "notes": ["Our DFT code projects the states on free atoms' orbitals, made orthogonal by Löwdin's method, and our own script averages over energy, so counts and shares are approximate.", "A shell's centre is the mean energy of the middle 80% of its filled states, over all its element's atoms, and its marks are the means around their 10% and 90% points. Its count includes its share of the bonds, so a formally empty shell has one too.", "Energies are from the Fermi level, and states are counted down to −12 eV, or −17 for Ba 5p. A shell may have gaps between its marks, so its centre is a mean and needn't be a level. Weight in a distant band can pull a mark far out, and the centre too.", "Densities of states are of both spins, and are converged to about 5%, except beside narrow peaks and in dips. Those at the Fermi level are averaged over about 0.1 eV, so beside a steep edge they take in its tail.", "The rest of the states lies in shells that aren't named, such as most elements' outer s, or in no orbital, as between the atoms. Most metals' empty p shells aren't projected on, so their neighbours' counts and shares take in part of that weight.", "The empty d shell of Ba is projected on for the shares, and not for the counts.", "The d shell of Ba is wide enough to take in part of the neighbours' states, so its weight at the Fermi level can be too high.", "These states are calculated without spin–orbit coupling, which would split Au 5d and Ba 5p."], "caution": "The crystal's structure or ground state is in some doubt; see the notes after the results.", "structure": {"cell": {"a": 15.071, "b": 5.906, "c": 10.313, "beta": 119.4}, "sites": [["Ba", "4i", 0.023, 0, 0.7069], ["Ba", "4i", 0.2953, 0, 0.4103], ["Ba", "4i", 0.3475, 0, 0.9051], ["Rh", "4i", 0.1827, 0, 0.6169], ["Au", "2a", 0, 0, 0]], "relaxed_in": "r²SCAN", "starting_structure": "a calculated one from the Alexandria database"}, "values": {"filled_shells": {"Ba 5p": {"electrons_per_atom": 6.0, "centre_eV": -14.07, "lower_mark_eV": -14.4, "upper_mark_eV": -13.7}, "Rh 4d": {"electrons_per_atom": 9.1, "centre_eV": -1.86, "lower_mark_eV": -2.1, "upper_mark_eV": -1.5}, "Au 5d": {"electrons_per_atom": 9.9, "centre_eV": -4.38, "lower_mark_eV": -4.5, "upper_mark_eV": -4.3}}, "states_at_the_fermi_level_per_eV_per_atom": 0.74, "mean_states_per_eV_per_atom_in_ranges_from_the_fermi_level": {"−1.5 to 0 eV": 0.59, "−0.3 to 0 eV": 0.85, "0 to 0.3 eV": 0.51, "0 to 1.5 eV": 1.0}, "shares_at_the_fermi_level_percent": {"Ba 5d": 60, "Rh 4d": 6, "the rest": 33}, "states_at_the_fermi_level_per_eV_per_atom_of_its_element": {"Ba 5d": 0.67, "Rh 4d": 0.2, "Au 5d": 0.026}}, "ground_state": {"method": "r²SCAN", "program": "our DFT code", "energy_above_hull_meV_per_atom": 46, "magnetic_order": "none", "kind_of_order_is_decided_in_this_method": false}, "notes_on_the_results": {"notes": ["Within 1.5 eV of the Fermi level the density of states, per eV and atom and averaged over about 0.1 eV, is highest (1.43) at +1.10 eV. Within 1.5 eV of the Fermi level it is lowest (0.34) at −0.85 eV.", "The remaining notes are on the crystal's structure and ground state.", "Another structure of this formula, one from Alexandria in space group P-31m, lies 33 meV per atom below the crystal."]}, "run_times": {"this_property": ["Our DFT code, r²SCAN single point with density of states, 2 runs (9 atoms, 7×7×7 k-mesh, 13×13×13 k-mesh for the density of states): 1.9 to 2.0 min each on 16 vCPUs (AMD EPYC).", "Of these, the runs added for the analysis of the shells (methods run: r²SCAN) used 32 vCPU-minutes.", "Of these, the runs added for the analysis of the Fermi level (methods run: r²SCAN) used 31 vCPU-minutes.", "A calculation may also rest on runs that weren't added for it."]}}